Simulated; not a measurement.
{"formula": "KCeVO5", "space_group": "C2/c", "property": "spin–orbit splittings at the band edges", "method": {"name": "r²SCAN with spin–orbit coupling", "program": "dft", "known_error": "In our tests on 11 semiconductors with no atom heavier than tellurium, r²SCAN's split-off energies were typically 5% under the measured ones (in Carrier and Wei, arXiv:cond-mat/0403409), while its gaps are usually too narrow, and its spin splittings have had only one test against measurement (Sakano et al., arXiv:1205.3005)."}, "notes": ["The bands, and so the gap, were made self-consistent with spin–orbit coupling, with no atom moved.", "The crystal has an inversion, which with time reversal keeps every level twofold, so no band's spins are split.", "Coordinates of k are in the reciprocal axes of the conventional cell.", "The remaining notes are on the crystal's structure and ground state.", "In our tests on thirteen oxides of pentavalent V, the gap in r²SCAN was from 13% narrower than the measured one to 30% wider, and more often wider."], "values": {"r²SCAN_gap_without_the_coupling_eV": 2.31, "r²SCAN_gap_with_the_coupling_eV": 2.19, "valence_top_at": "zone-boundary point k = (0, 1, 0)", "conduction_bottom_at": "Γ", "valence_spin_splitting_meV": 0, "valence_spin_splitting_coefficient_α_eV_Å": 0, "conduction_spin_splitting_meV": 0, "conduction_spin_splitting_coefficient_α_eV_Å": 0}, "structure": {"cell": {"a": 7.44, "b": 9.875, "c": 7.909, "beta": 113.51}, "sites": [["K", "4e", 0, 0.335, 0.25], ["Ce", "4a", 0, 0, 0], ["V", "4e", 0, 0.6836, 0.25], ["O", "4e", 0, 0.0705, 0.25], ["O", "8f", 0.0931, 0.2157, 0.6261], ["O", "8f", 0.1776, 0.4203, 0.8967]], "relaxed_in": "r²SCAN", "starting_structure": "a calculated one from the Alexandria database"}, "ground_state": {"method": "r²SCAN", "program": "dft", "energy_above_hull_meV_per_atom": 42, "magnetic_order": "none"}, "notes_on_the_results": {"notes": ["Without the coupling, the conduction edge at the zone-boundary point k = (0, 1, 0) has three levels within 65 meV. With it, the second pair of levels there lies 39 meV higher than the first, and the third 100 meV higher. The closest fit to one threefold level has a split-off energy of 65 meV, with the reverse of the coupling's sign in p orbitals. That doesn't count as a value, since they may be unrelated f levels of Ce.", "Without the coupling, the valence edge isn't a threefold level that lies clear of the other bands, so it gets no split-off energy."]}, "run_times": {"this_property": ["r²SCAN+SOC single point with band energies (16 atoms, 36 k-points, with a search for the band edges over many further k-points): 15 s on 16 vCPUs (Intel Xeon)."]}}